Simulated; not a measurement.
{"formula": "Ga7BN8", "space_group": "Cm", "property": "infrared spectrum", "method": {"name": "r²SCAN, from the harmonic vibrations at Γ and the Born charges", "program": "dft", "known_error": "In our tests of r²SCAN on 200 measured infrared and Raman lines of 41 crystals, half of the frequencies were within 1.6% and nine in ten within 7%, soft ones worst, but no intensity was compared with a measurement."}, "notes": ["By symmetry, the optical modes are 26A′ + 19A″, seen in both Raman and infrared spectra.", "Only a few kinds of bond are examined in naming a mode's motion, so it may also stretch others.", "The lines are at their harmonic, transverse frequencies. Stability away from Γ wasn't calculated. Intensities are areas, averaged over directions and for a mole of the formula as it's written. A relative one has the largest as 100. Brackets give the direction of the field that is absorbed. Only the main shares of the kinetic energy are given.", "The remaining notes are on the crystal's structure and ground state.", "The gap in r²SCAN is typically 20 to 30% too narrow, by our tests."], "caution": "Some of these results are doubtful; see the notes after them.", "values": {"infrared_active_lines": 45, "strongest_line_cm-1": 615, "its_intensity_km_per_mol": 1986, "total_intensity_km_per_mol": 15387, "highest_polar_longitudinal_frequency_cm-1": 836, "lines": [{"frequency_cm-1": 144, "symmetry": "A″ (∥ b)", "relative_intensity": 0, "raman_active": true, "kinetic_energy": "Ga 90%"}, {"frequency_cm-1": 148, "symmetry": "A′ (⊥ b)", "relative_intensity": 0, "raman_active": true, "kinetic_energy": "Ga 88%"}, {"frequency_cm-1": 149, "symmetry": "A″ (∥ b)", "relative_intensity": 0, "raman_active": true, "kinetic_energy": "Ga 89%"}, {"frequency_cm-1": 170, "symmetry": "A″ (∥ b)", "relative_intensity": 0, "raman_active": true, "kinetic_energy": "Ga 91%"}, {"frequency_cm-1": 171, "symmetry": "A′ (⊥ b)", "relative_intensity": 0, "raman_active": true, "kinetic_energy": "Ga 91%"}, {"frequency_cm-1": 172, "symmetry": "A″ (∥ b)", "relative_intensity": 0, "raman_active": true, "kinetic_energy": "Ga 93%"}, {"frequency_cm-1": 175, "symmetry": "A″ (∥ b)", "relative_intensity": 0, "raman_active": true, "kinetic_energy": "Ga 91%"}, {"frequency_cm-1": 176, "symmetry": "A′ (⊥ b)", "relative_intensity": 0, "raman_active": true, "kinetic_energy": "Ga 91%"}, {"frequency_cm-1": 184, "symmetry": "A″ (∥ b)", "relative_intensity": 0, "raman_active": true, "kinetic_energy": "Ga 92%"}, {"frequency_cm-1": 187, "symmetry": "A′ (⊥ b)", "relative_intensity": 0, "raman_active": true, "kinetic_energy": "Ga 93%"}, {"frequency_cm-1": 220, "symmetry": "A′ (⊥ b)", "relative_intensity": 0, "raman_active": true, "kinetic_energy": "Ga 91%"}, {"frequency_cm-1": 234, "symmetry": "A′ (⊥ b)", "relative_intensity": 0, "raman_active": true, "kinetic_energy": "Ga 89%"}, {"frequency_cm-1": 247, "symmetry": "A″ (∥ b)", "relative_intensity": 0, "raman_active": true, "kinetic_energy": "Ga 87%"}, {"frequency_cm-1": 276, "symmetry": "A′ (⊥ b)", "relative_intensity": 0, "raman_active": true, "kinetic_energy": "Ga 91%"}, {"frequency_cm-1": 326, "symmetry": "A′ (⊥ b)", "relative_intensity": 0, "raman_active": true, "kinetic_energy": "Ga 97%"}, {"frequency_cm-1": 346, "symmetry": "A′ (⊥ b)", "relative_intensity": 0, "raman_active": true, "kinetic_energy": "Ga 98%"}, {"frequency_cm-1": 355, "symmetry": "A″ (∥ b)", "relative_intensity": 2, "raman_active": true, "kinetic_energy": "Ga 96%"}, {"frequency_cm-1": 361, "symmetry": "A′ (⊥ b)", "relative_intensity": 0, "raman_active": true, "kinetic_energy": "Ga 99%"}, {"frequency_cm-1": 444, "symmetry": "A″ (∥ b)", "relative_intensity": 71, "raman_active": true, "kinetic_energy": "N 83%"}, {"frequency_cm-1": 455, "symmetry": "A′ (⊥ b)", "relative_intensity": 79, "raman_active": true, "kinetic_energy": "N 75%, Ga 19%", "motion": "shifts BN₄ groups"}, {"frequency_cm-1": 470, "symmetry": "A′ (⊥ b)", "relative_intensity": 98, "raman_active": true, "kinetic_energy": "N 68%, Ga 21%", "motion": "shifts BN₄ groups"}, {"frequency_cm-1": 471, "symmetry": "A″ (∥ b)", "relative_intensity": 18, "raman_active": true, "kinetic_energy": "N 43%, B 39%, Ga 17%"}, {"frequency_cm-1": 504, "symmetry": "A′ (⊥ b)", "relative_intensity": 8, "raman_active": true, "kinetic_energy": "N 52%, B 42%", "motion": "stretches B–N antisymmetrically"}, {"frequency_cm-1": 555, "symmetry": "A″ (∥ b)", "relative_intensity": 0, "raman_active": true, "kinetic_energy": "N 93%", "motion": "turns BN₄ groups"}, {"frequency_cm-1": 571, "symmetry": "A″ (∥ b)", "relative_intensity": 1, "raman_active": true, "kinetic_energy": "N 92%", "motion": "turns BN₄ groups"}, {"frequency_cm-1": 574, "symmetry": "A′ (⊥ b)", "relative_intensity": 4, "raman_active": true, "kinetic_energy": "N 92%", "motion": "turns BN₄ groups"}, {"frequency_cm-1": 592, "symmetry": "A′ (⊥ b)", "relative_intensity": 8, "raman_active": true, "kinetic_energy": "N 88%"}, {"frequency_cm-1": 601, "symmetry": "A″ (∥ b)", "relative_intensity": 3, "raman_active": true, "kinetic_energy": "N 92%", "motion": "stretches Ga–N"}, {"frequency_cm-1": 605, "symmetry": "A′ (⊥ b)", "relative_intensity": 76, "raman_active": true, "kinetic_energy": "N 86%", "motion": "stretches Ga–N"}, {"frequency_cm-1": 615, "symmetry": "A″ (∥ b)", "relative_intensity": 100, "raman_active": true, "kinetic_energy": "N 85%", "motion": "stretches Ga–N"}, {"frequency_cm-1": 617, "symmetry": "A′ (⊥ b)", "relative_intensity": 21, "raman_active": true, "kinetic_energy": "N 90%", "motion": "stretches Ga–N"}, {"frequency_cm-1": 626, "symmetry": "A″ (∥ b)", "relative_intensity": 2, "raman_active": true, "kinetic_energy": "N 90%", "motion": "stretches Ga–N"}, {"frequency_cm-1": 631, "symmetry": "A′ (⊥ b)", "relative_intensity": 89, "raman_active": true, "kinetic_energy": "N 83%", "motion": "stretches Ga–N"}, {"frequency_cm-1": 662, "symmetry": "A″ (∥ b)", "relative_intensity": 0, "raman_active": true, "kinetic_energy": "N 89%", "motion": "stretches Ga–N"}, {"frequency_cm-1": 670, "symmetry": "A′ (⊥ b)", "relative_intensity": 21, "raman_active": true, "kinetic_energy": "N 84%", "motion": "stretches Ga–N"}, {"frequency_cm-1": 676, "symmetry": "A′ (⊥ b)", "relative_intensity": 39, "raman_active": true, "kinetic_energy": "N 82%", "motion": "stretches Ga–N"}, {"frequency_cm-1": 683, "symmetry": "A″ (∥ b)", "relative_intensity": 46, "raman_active": true, "kinetic_energy": "N 71%, B 22%", "motion": "stretches Ga–N"}, {"frequency_cm-1": 706, "symmetry": "A′ (⊥ b)", "relative_intensity": 34, "raman_active": true, "kinetic_energy": "N 81%", "motion": "stretches Ga–N"}, {"frequency_cm-1": 713, "symmetry": "A′ (⊥ b)", "relative_intensity": 5, "raman_active": true, "kinetic_energy": "N 94%", "motion": "stretches Ga–N"}, {"frequency_cm-1": 716, "symmetry": "A′ (⊥ b)", "relative_intensity": 24, "raman_active": true, "kinetic_energy": "N 79%, B 18%", "motion": "stretches Ga–N"}, {"frequency_cm-1": 716, "symmetry": "A″ (∥ b)", "relative_intensity": 5, "raman_active": true, "kinetic_energy": "N 90%", "motion": "stretches Ga–N"}, {"frequency_cm-1": 740, "symmetry": "A′ (⊥ b)", "relative_intensity": 1, "raman_active": true, "kinetic_energy": "N 96%", "motion": "stretches Ga–N"}, {"frequency_cm-1": 750, "symmetry": "A″ (∥ b)", "relative_intensity": 0, "raman_active": true, "kinetic_energy": "N 88%", "motion": "stretches Ga–N"}, {"frequency_cm-1": 761, "symmetry": "A′ (⊥ b)", "relative_intensity": 5, "raman_active": true, "kinetic_energy": "N 81%, B 17%", "motion": "stretches Ga–N"}, {"frequency_cm-1": 770, "symmetry": "A′ (⊥ b)", "relative_intensity": 10, "raman_active": true, "kinetic_energy": "N 70%, B 28%", "motion": "stretches Ga–N"}]}, "structure": {"cell": {"a": 10.127, "b": 6.215, "c": 7.377, "beta": 133.1}, "sites": [["Ga", "2a", 0, 0, 0], ["Ga", "2a", 0.0972, 0, 0.6761], ["Ga", "2a", 0.5184, 0, 0.0025], ["Ga", "4b", 0.2661, 0.2506, 0.5136], ["Ga", "4b", 0.3446, 0.2446, 0.1737], ["B", "2a", 0.5934, 0, 0.6744], ["N", "2a", 0.3287, 0, 0.0038], ["N", "2a", 0.4301, 0, 0.6711], ["N", "2a", 0.792, 0, 0.9683], ["N", "2a", 0.9101, 0, 0.6752], ["N", "4b", 0.0777, 0.2775, 0.5267], ["N", "4b", 0.1548, 0.2452, 0.1754]], "relaxed_in": "r²SCAN", "starting_structure": "an ordered model of a disordered alloy, made by putting other elements into a structure from the Materials Project or the Crystallography Open Database and relaxing it with the learned potential PET-OMat"}, "ground_state": {"method": "r²SCAN", "program": "dft", "energy_above_hull_meV_per_atom": 136, "magnetic_order": "none"}, "notes_on_the_results": {"notes": ["The second strongest line, at 470 cm⁻¹, is 98% as strong as the strongest, so a small error could make them change places.", "The Born charges, as means over directions and each element's atoms, are 2.65 for Ga, 2.48 for B and −2.63 for N."]}, "run_times": {"this_property": ["r²SCAN DFPT Γ-point phonons, permittivity and Born charges with their ground state (16 atoms, 100 k-points, further k-points of its own for the field's response): 64 s on 16 vCPUs (AMD EPYC)."]}}